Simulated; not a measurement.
{"formula": "CaBi6V4O20", "space_group": "P-1", "property": "point defect", "of": {"defect": "Si on V's site", "site": ["V", "2i", 0.3363, 0.3845, 0.2543]}, "method": {"name": "r²SCAN supercell at one k-point, searched from several starting structures in PBEsol, relaxed in VASP, given its energies by single points in our DFT code, corrected for its size, and set against HSE06's band edges", "program": "VASP 6.6.1 for the supercells' structures, with our DFT code for their energies, our DFT code for the band edges and the permittivity, and pydefect 0.10.1 for the correction", "known_error": "Twenty-four acceptors' levels were 0.26 eV from measured ones on average, and mostly too deep, and localised holes were up to 0.8 eV too deep; formation energies were 0.5 eV off for Schottky and Frenkel pairs, nearly all in halides, and a like calculation of neutral oxygen vacancies was 0.8 eV off. All those tests but the oxygen vacancies' had VASP's energies for the supercells, and not our DFT code's. The cells weren't relaxed again in our DFT code, which would usually change the energies only slightly. A capture's relaxation and emission peak are more sensitive to that."}, "notes": ["Charges from +1 to −1 were calculated, in a supercell of 93 atoms whose images lie 10.5 Å apart. There, at one mean-value k-point, away from Γ, VASP relaxed nine defect structures with PBEsol, and then, with r²SCAN, the best at each charge that the defect held. A relaxation stops, often at its first step in the second functional, once it is predicted to gain under 4 meV more in the first or 8 meV in the second, and that gain is counted. One that runs out of steps may have up to 50 meV left. The size correction (after Kumagai and Oba) uses a static permittivity of 23 to 79 by axis. Of two sites it is on the one that is lowest at a charge of −1, by 0.10 eV in PBEsol. Its other charges were started only there, and on another site its levels may differ.", "Only the nearest neighbours are listed, so longer bonds may be left out. In such a compound of Bi and V, HSE06's gap may be too wide as well as too narrow, and the levels' depths err with it. The edges' error also passes into the formation energies of charged states, and of those with a shallow or localised carrier.", "The remaining notes are on the crystal's structure and ground state.", "With spin–orbit coupling a gap in r²SCAN is usually too narrow, so it needn't be nearer the real one than the gap without."], "caution": "Some of these results are doubtful; see the notes after them.", "values": {"host_band_gap_eV": 3.98, "stable_charges": [0, -1], "further_charges_may_be_stable": true, "transition_levels": [{"charges": "0/-1", "above_valence_band_eV": 0.53, "below_conduction_band_eV": 3.45, "kind": "hole localised at the defect"}], "formation_energy_with_fermi_level_at_valence_band_top_eV": {"0": 1.76, "-1": 2.29}, "formation_energy_with_fermi_level_in_mid_gap_eV": 0.3, "growth_for_these_energies": {"favours_the_defect": "most", "chemical_potentials_from_elements_at_0_K_eV": {"Si": -7.27, "V": -6.85}, "in_equilibrium_with": ["O₂ gas at 1000 K and 1 bar", "solid CaBiVO₅ from the Materials Project", "solid Bi₄Si₃O₁₂ from the Materials Project", "solid Bi₁₂SiO₂₀ from the Materials Project"]}, "unpaired_electrons": {"0": 1, "-1": 0}, "capture_of_a_carrier": {"charge_before": 0, "captures": "electron", "zero_phonon_line_eV": 3.45, "relaxation_energy_eV": 1.13, "mean_phonon_energy_meV": 55, "huang_rhys_factor": 20.7, "classical_barrier_to_nonradiative_capture_eV": 1.19, "emission_peak_if_radiative_eV": 2.32, "emission_width_at_300_K_eV": 0.66}}, "structure": {"cell": {"a": 7.069, "b": 7.882, "c": 9.441, "alpha": 106.35, "beta": 94.35, "gamma": 112.91}, "sites": [["Ca", "1a", 0, 0, 0], ["Bi", "2i", 0.1975, 0.7113, 0.6714], ["Bi", "2i", 0.3491, 0.1334, 0.5214], ["Bi", "2i", 0.4205, 0.7896, 0.0699], ["V", "2i", 0.0553, 0.2704, 0.7635], ["V", "2i", 0.3363, 0.3845, 0.2543], ["O", "2i", 0.0611, 0.8052, 0.4214], ["O", "2i", 0.0961, 0.2243, 0.2652], ["O", "2i", 0.1181, 0.8355, 0.1341], ["O", "2i", 0.1653, 0.5232, 0.8351], ["O", "2i", 0.2462, 0.1882, 0.7595], ["O", "2i", 0.3366, 0.9094, 0.8939], ["O", "2i", 0.3449, 0.2925, 0.0697], ["O", "2i", 0.3565, 0.6188, 0.3082], ["O", "2i", 0.4488, 0.9651, 0.6286], ["O", "2i", 0.4675, 0.6226, 0.6332]], "relaxed_in": "r²SCAN", "starting_structure": "a calculated one from the Materials Cloud three-dimensional crystals database, as copied in the data set Massive Atomic Diversity"}, "ground_state": {"method": "r²SCAN", "program": "our DFT code", "energy_above_hull_meV_per_atom": 0, "magnetic_order": "none"}, "notes_on_the_results": {"notes": ["Aligned by the mean electrostatic potential, HSE06's valence-band top lies 0.47 eV below r²SCAN's, and its conduction-band bottom 0.43 eV above r²SCAN's, whose gap is 3.08 eV with the supercell's settings. These values leave out spin–orbit coupling, which narrows the ground state's gap by 0.16 eV. Unless it is said below, a deep level stays put while those edges move, so its depth changes by that edge's shift.", "The formation energies and levels are from single points in our DFT code with r²SCAN, at the same k-point, on the structures that VASP relaxed: the perfect cell's and the defect's at charges of +1, 0 and −1, and also as the trapped hole distorts it. The elements' energies are our DFT code's too, as the chemical potentials are. The structures, the spins, the orbitals that decide which states count and the relaxation that follows a capture are VASP's. So are r²SCAN's own gap and band edges above, and the energy by which the perfect crystal traps a carrier, which therefore compares only roughly with the energies here.", "At the level (0/−1) the hole is localised on a single O (one with 1 Bi and 1 Si neighbours). Its energy is taken from the orbital that it empties, in the distorted cell with that orbital filled, since r²SCAN would spread it out, and moves with the valence-band top from r²SCAN to HSE06. It isn't known whether the defect can turn positive, since no starting structure put a second hole into the first one's distortion.", "At a charge of −1, it has 4 O at 1.64 Å, where V had 4 O at 1.71 Å. At a charge of 0 the defect has the localised hole. 65% of its orbital is on one O, with 15% on another O nearby. The first O's bond to Si, of 1.64 Å, lengthens by 0.03 Å, and its bond to Bi, of 2.21 Å, lengthens by 0.27 Å.", "At a charge of 0 the defect can capture an electron from the conduction-band bottom, which frees 3.45 eV. The atoms then move, by 5.0 amu^½ Å in mass-weighted distance, and give 1.13 eV to phonons, so the emission peaks at 2.32 eV. Of that relaxation, 0.31 eV is the correction for the cell's size, mostly for the ions' polarisation beyond it. The motion and its forces are only those within the cell. By the forces that set off that motion, the phonons' mean energy is 55 meV, and so the Huang–Rhys factor is 21. That makes the band 0.59 eV wide at half its height in the cold, and 0.66 eV at 300 K. The two states' parabolas cross 1.2 eV up, which is the classical barrier to capture without light. Any error in HSE06's gap passes into these energies. Stiff modes rule the phonons' mean energy, so the Huang–Rhys factor is a lower bound. The electron is taken from its band's edge, though by this method it first traps itself in this crystal, by 0.64 eV, which would lower the zero-phonon line by as much. In our tests in GaN, this method's emission peaks were 0.15 to 0.9 eV too low.", "By this method a hole also traps itself in the perfect crystal, by 0.31 eV, so no more than the rest of its depth binds it to the defect.", "O₂ is taken as no richer than at 1000 K and 1 bar, and all else is at 0 K. With the Fermi level less than 1.69 eV below the conduction-band bottom its energy is below zero, so it would form until it had pushed the Fermi level back.", "The remaining notes are on the crystal's structure and ground state.", "The ground state's band edges weren't searched for again with spin–orbit coupling, so its gap with that may be too wide.", "Without spin–orbit coupling, a wide gap in r²SCAN of an oxide of Bi is typically within about 10% of the measured edge of absorption."]}, "run_times": {"this_property": ["Our DFT code, r²SCAN single point (31 atoms, 24 k-points): 11 s on 16 vCPUs (AMD EPYC).", "Our DFT code, HSE06 single point with band energies (31 atoms, 18 k-points, bands at 4 k-points): 3.7 min on 16 vCPUs (AMD EPYC).", "Our DFT code, r²SCAN single point with band energies (31 atoms, 48 k-points, bands at 4 k-points): 14 s on 16 vCPUs (AMD EPYC).", "Our DFT code, r²SCAN DFPT Γ-point phonons, permittivity and Born charges with their ground state (31 atoms, 24 k-points, further k-points of its own for the field's response): 2.0 min on 16 vCPUs (AMD EPYC).", "Our DFT code, r²SCAN DFPT Γ-point phonons with their ground state (31 atoms, 100 k-points): 6.3 min on 16 vCPUs (AMD EPYC).", "pydefect, finite-size charge corrections, 19 runs: 2 to 4 s each on 4 vCPUs, summing to 53 s.", "Our DFT code, r²SCAN single point, 5 runs (93 atoms, 1 k-point): from 51 s (charged cell) to 2.6 min on 4 vCPUs (Intel Xeon), summing to 8.2 min.", "Our DFT code, r²SCAN single point with band energies (31 atoms, 48 k-points, bands at 13 k-points): 54 s on 4 vCPUs (Intel Xeon).", "Its runs, timed or not, include those on the perfect crystal, and any on an element, but not those behind its hull of competing phases."]}}